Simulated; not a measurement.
{"formula": "Hf4TaN4", "space_group": "I4/m", "property": "relaxed structure and formation energy", "method": {"name": "r²SCAN", "program": "dft", "known_error": "On compounds other than oxides and halides in our tests, it missed measured formation enthalpies by 0.06 eV per atom and volumes by 1.6% on average. Its competing phases and elements may have used one too. Put on one zero, their energies agreed within 0.13 meV per atom in nine of ten, but about one magnetic run in fifty ended in another state."}, "notes": ["A learned potential took the relaxation's first steps, and DFT finished it. No distortion of lower symmetry was looked for, except any that an order of spins or orbitals brings, so the crystal may be unstable against one.", "The values with spin–orbit coupling rest on a further run, with no atom moved. All the others leave it out.", "The hull is built from a list of measured and predicted phases of these elements, in the same method. Most of those were relaxed by a learned potential and then loosely by DFT, which in a few left the potential's cell as it was.", "In our tests the cohesive energies of 22 transition metals missed by 0.4 eV per atom on average, and a compound carries its elements' errors in proportion.", "The states at the Fermi level are averaged over about 0.1 eV.", "The formation energy is relative to hcp Hf, bcc Ta and N₂ molecules.", "Our list of phases has no other structure of this formula, so none was compared."], "structure": {"cell": {"a": 7.022, "c": 4.562}, "sites": [["Hf", "8h", 0.2009, 0.4005, 0], ["Ta", "2a", 0, 0, 0], ["N", "8h", 0.0981, 0.699, 0]], "relaxed_in": "r²SCAN", "before_relaxation": {"source": "a calculated one from the Alexandria database", "space_group": "I4/m", "cell": {"a": 7.048, "c": 4.576}, "sites": [["Hf", "8h", 0.1993, 0.3997, 0], ["Ta", "2a", 0, 0, 0], ["N", "8h", 0.0987, 0.6994, 0]]}}, "values": {"formation_energy_eV_per_atom": -1.632, "energy_above_hull_meV_per_atom": 74, "cohesive_energy_eV_per_atom": 7.47, "band_gap_eV": 0.0, "states_at_fermi_level_per_eV_per_atom": 0.27, "unenhanced_sommerfeld_coefficient_mJ_per_K2_per_mol_of_atoms": 0.64, "density_g_per_cm3": 14.04, "volume_Å3_per_atom": 12.5, "magnetic_order": "none", "formation_energy_with_spin_orbit_eV_per_atom": -1.628, "band_gap_with_spin_orbit_eV": 0.0, "states_at_fermi_level_with_spin_orbit_per_eV_per_atom": 0.27, "dimensions_of_bonding": 3, "is_polar": false, "nearest_neighbours_Å": {"Hf–N": 2.21, "Ta–N": 2.22}, "neighbours": {"Hf": "5 N at 2.21 to 2.28 Å, 9 Hf at 3.13 to 3.19 Å and 3 Ta (1 at 3.15 and 2 at 3.18 Å)", "Ta": "4 N at 2.22 Å and 12 Hf (4 at 3.15 and 8 at 3.18 Å)", "N": "5 Hf at 2.21 to 2.28 Å and 1 Ta at 2.22 Å"}, "lowest_mixture_of_other_formulas": [{"formula": "HfN", "space_group": "P6_3/mmc", "share_of_atoms": 0.889, "formation_energy_eV_per_atom": -1.918, "structure_is_from": "OQMD"}, {"formula": "Ta", "space_group": "P-42_1m", "share_of_atoms": 0.111, "formation_energy_eV_per_atom": -0.01, "lies_below_the_elements_reference": true, "structure_is_from": "the Materials Project"}], "energy_above_that_mixture_meV_per_atom": 74}, "notes_on_the_results": {"notes": ["The HfN in the mixture lies 39 meV per atom below a measured form, which is in space group Fm-3m (COD 1539063).", "No lower state came from starting with parallel or opposed spins."]}, "run_times": {"relaxation_and_ground_state": ["The learned potential PET-MAD, first guess at the structure, which DFT may not use (9 atoms): 14 s on 4 vCPUs (Intel Xeon).", "r²SCAN single point, 9 runs: from 5 s (9 atoms, 96 k-points, spin-polarised) to 25 s (18 atoms, 160 k-points, spin-polarised, light settings) on 4 vCPUs, summing to 2.4 min.", "r²SCAN single point (18 atoms, 180 k-points, spin-polarised, light settings): 4 s on one H100 GPU.", "r²SCAN relaxation (9 atoms, 320 k-points, 6 steps): 7 s on 16 vCPUs (AMD EPYC).", "r²SCAN single point with band energies (9 atoms, 384 k-points, bands at 282 k-points): 32 s on 4 vCPUs (Intel Xeon).", "r²SCAN single point with density of states (9 atoms, 192 k-points, 1,536-point k-mesh for the density of states): 35 s on 4 vCPUs (Intel Xeon Platinum 8488C).", "r²SCAN+SOC single point with density of states (9 atoms, 192 k-points, 1,536-point k-mesh for the density of states): 67 s on 4 vCPUs (Intel Xeon 6975P-C).", "Together these used 21 vCPU-minutes and 4 s of an H100."]}}